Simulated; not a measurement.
{"formula": "HfIrPdIn", "space_group": "F-43m", "property": "orbital make-up of the electronic states", "method": {"name": "r²SCAN, with Löwdin's projections of the states", "program": "our DFT code", "known_error": "In our tests on 61 crystals, our DFT code and VASP agreed within 0.05 eV on a centre and 1 point on a share nine times in ten, but another choice of orbitals often changes a share by 10 to 60% of itself, and typically moves a centre by 0.1 eV, or by 0.3 for an early metal's d and 0.7 for a metal's p."}, "notes": ["Our DFT code projects the states on free atoms' orbitals, made orthogonal by Löwdin's method, and our own script averages over energy, so counts and shares are approximate.", "A shell's centre is the mean energy of the middle 80% of its filled states, over all its element's atoms, and its marks are the means around their 10% and 90% points. Its count includes its share of the bonds, so a formally empty shell has one too.", "Energies are from the Fermi level, and states are counted down to −12 eV, or −17 for Hf 5d, In 5s and In 5p. A shell may have gaps between its marks, so its centre is a mean and needn't be a level. Weight in a distant band can pull a mark far out, and the centre too.", "Densities of states are of both spins, and are converged to about 5%, except beside narrow peaks and in dips. Those at the Fermi level are averaged over about 0.1 eV, so beside a steep edge they take in its tail.", "The rest of the states lies in shells that aren't named, such as most elements' outer s, or in no orbital, as between the atoms. Most metals' empty p shells aren't projected on, so their neighbours' counts and shares take in part of that weight.", "These states are calculated without spin–orbit coupling, which would split Hf 5d, In 5p and Ir 5d."], "structure": {"cell": {"a": 6.513}, "sites": [["Hf", "4a", 0, 0, 0], ["Ir", "4c", 0.25, 0.25, 0.25], ["Pd", "4d", 0.75, 0.75, 0.75], ["In", "4b", 0.5, 0.5, 0.5]], "relaxed_in": "r²SCAN", "starting_structure": "a calculated one from the Alexandria database"}, "values": {"filled_shells": {"Hf 5d": {"electrons_per_atom": 2.9, "centre_eV": -3.3, "lower_mark_eV": -6.2, "upper_mark_eV": -0.6}, "Ir 5d": {"electrons_per_atom": 8.1, "centre_eV": -2.98, "lower_mark_eV": -4.8, "upper_mark_eV": -1.5}, "Pd 4d": {"electrons_per_atom": 9.3, "centre_eV": -3.8, "lower_mark_eV": -5.1, "upper_mark_eV": -2.0}, "In 5s": {"electrons_per_atom": 1.1, "centre_eV": -6.96, "lower_mark_eV": -8.8, "upper_mark_eV": -2.1}, "In 5p": {"electrons_per_atom": 2.3, "centre_eV": -3.86, "lower_mark_eV": -6.4, "upper_mark_eV": -0.7}}, "states_at_the_fermi_level_per_eV_per_atom": 0.56, "mean_states_per_eV_per_atom_in_ranges_from_the_fermi_level": {"−1.5 to 0 eV": 0.4, "−0.3 to 0 eV": 0.48, "0 to 0.3 eV": 0.58, "0 to 1.5 eV": 0.41}, "shares_at_the_fermi_level_percent": {"Ir 5d": 29, "Hf 5d": 24, "In 5p": 20, "Pd 4d": 15, "In 5s": 2, "the rest": 9}, "states_at_the_fermi_level_per_eV_per_atom_of_its_element": {"Hf 5d": 0.55, "Ir 5d": 0.66, "Pd 4d": 0.34, "In 5s": 0.044, "In 5p": 0.45}}, "ground_state": {"method": "r²SCAN", "program": "our DFT code", "energy_above_hull_meV_per_atom": 81, "magnetic_order": "none"}, "notes_on_the_results": {"notes": ["Within 1.5 eV of the Fermi level the density of states, per eV and atom and averaged over about 0.1 eV, is highest (0.62) at −0.60 eV. It stays above half of that from −0.97 to +0.97 eV. Within 1.5 eV of the Fermi level it is lowest (0.16) at −1.20 eV."]}, "run_times": {"this_property": ["Our DFT code, r²SCAN single point with density of states (4 atoms, 10×10×10 k-mesh, 18×18×18 k-mesh for the density of states): 23 s on 4 vCPUs (AMD EPYC)."]}}